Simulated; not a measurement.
{"formula": "LiSn2As2", "space_group": "R-3m", "property": "the elastic constants, and the bulk, shear and Young's moduli, in a hybrid", "method": {"name": "small strains in a hybrid, starting from the crystal as relaxed in B3LYP", "program": "dft", "run_in": "B3LYP", "as_run": ["The DFT code strained the relaxed crystal in B3LYP. Its stresses are corrected for a coarse k-mesh by runs of r²SCAN. r²SCAN has next to no gap there, so a second coarse mesh checks that correction. With unscreened exchange a metal's shear constants may be further off."], "by_quantity": ["elastic constant C₁₁, elastic constant C₁₂, elastic constant C₁₃, elastic constant C₃₃, elastic constant C₄₄, elastic constant C₆₆: B3LYP; from a calculation that gave no moduli"], "in_general": "The crystal is strained slightly along each independent direction, in the hybrid that relaxed it and its own magnetic order. Each cell's atoms are relaxed on a coarse k-mesh, and r²SCAN's change of stress on a fine one corrects for that, except in a magnetic or correlated insulator, or where a strain nearly closes r²SCAN's gap. The moduli are Hill's means at 0 K. The DFT code relaxes the crystal and each strained cell's atoms, and gives the stresses. Our own scripts combine them and fit the constants.", "caveats": ["Those differ slightly, which adds to the error of any difference between the runs, and can by itself fail a check.", "The real crystal has Sn in place of some of this Li. This is the ideal LiSn₂As₂."]}, "caution": "Some of these results are doubtful; see the notes after them.", "structure": {"cell": {"a": 4.058, "c": 27.098}, "sites": [["Li", "3a", 0, 0, 0], ["Sn", "6c", 0, 0, 0.2157], ["As", "6c", 0, 0, 0.4002]], "relaxed_in": "B3LYP", "starting_structure": "a calculated one, made by putting other elements into a structure from the Materials Project or the Crystallography Open Database and relaxing it with the learned potential PET-OMat"}, "values": {"bulk_modulus_in_GPa": null, "shear_modulus_in_GPa": null, "Young's_modulus_in_GPa": null}, "notes_on_the_results": {"notes": ["The DFT code strained the relaxed crystal in B3LYP. Its stresses are corrected for a coarse k-mesh by runs of r²SCAN. r²SCAN has next to no gap there, so a second coarse mesh checks that correction. With unscreened exchange a metal's shear constants may be further off.", "Elastic constants in GPa (atoms relaxed under strains of about 2%, x along a and y in the plane of a and b): C₁₁ = 68.6, C₁₂ = 40.0, C₁₃ = 3.3, C₃₃ = 38.0, C₄₄ = −9.4, C₁₄ = 18.4.", "The crystal is mechanically unstable, and has no moduli: a strain in the proportions ε₁ = −0.3, ε₂ = 0.3, ε₄ = 1 lowers its energy.", "The constants are rough, as the different strains' results disagree by up to 8 GPa.", "A strain moves atoms by up to 0.24 Å, so a constant may depend on the strain's size.", "With 196 k-points on the coarse mesh in place of 100, it isn't clearly stable either."], "on_the_method": {"caveats": ["The crystal is mechanically unstable, and has no moduli: a strain in the proportions ε₁ = −0.3, ε₂ = 0.3, ε₄ = 1 lowers its energy.", "The constants are rough, as the different strains' results disagree by up to 8 GPa.", "With 196 k-points on the coarse mesh in place of 100, it isn't clearly stable either."]}}, "run_times": {"this_calculation": ["r²SCAN relaxation in a fixed cell for the elastic constants, 5 runs (5 atoms, 17×17×17 k-mesh): from 93 s (5 steps) to 5.5 min (7 steps) on 16 vCPUs, summing to 20 min.", "B3LYP relaxation in a fixed cell for the elastic constants, 4 runs (5 atoms, 100 k-points): from 4.4 min (8 steps) to 6.9 min (6 steps) on 16 vCPUs, summing to 21 min.", "r²SCAN single point for the elastic constants, 8 runs (5 atoms): from 4 s (100 k-points) to 6 s (196 k-points) on 4 vCPUs (AMD EPYC), summing to 41 s.", "r²SCAN single point for the elastic constants, 4 runs (5 atoms, 17×17×17 k-mesh): 21 to 49 s each on 16 vCPUs, summing to 2.4 min.", "B3LYP single point for the elastic constants, 4 runs (5 atoms, 196 k-points): 55 s to 2.1 min each on 16 vCPUs (AMD EPYC), summing to 6.5 min.", "Together these used 13 vCPU-hours."]}}